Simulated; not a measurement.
{"stack_from_the_bottom_up": "Mo(110) | about 10 Å of melt-quenched TaN | Mo(110)", "subject": "The electrical resistance and the adhesion of a thin melt-quenched film between two conductors, as at the floor of a via in a chip's wiring.", "series": ["Conductors on both sides of about 10 Å of melt-quenched TaN (what changes is the conductor)", "Mo(110) | about 10 Å of melt-quenched TaN | another conductor (what changes is that conductor, and with it the match of the lattices)", "Films of melt-quenched TaN between two crystals of Mo(110) (what changes is the film's thickness)", "Liners between two crystals of Mo(110) (what changes is the liner, which is one sheet, a film of about 1 nm, or a few such films)"], "method": {"structure": "Plane-wave PAW r²SCAN in our DFT code, at 0 K, with a smooth cutoff centred on 510 eV and no spin–orbit coupling. The slab has 190 atoms and 84 Å², with vacuum beyond it and a dipole correction. Its crystals share one plane lattice, at which each bulk was relaxed along the normal. Each lead's outer planes keep that bulk's spacing, and the upper ones move as one block. The rest was relaxed with 10 k-points in the plane and 0.2 eV of Gaussian smearing, without spin.", "search": "The film's atoms were placed at random and heated to 5250 K between frozen leads, at a chosen density, on the learned potential PET-MAD-XS. It was cooled at once or within up to 7 ps (with every mass set to 40 u), and then briefly warmed to 700 K with the leads and its thickness free. Of 45 such quenches, PET-MAD picked the lowest that kept both leads whole and were nowhere much ordered, or else the least ordered. r²SCAN relaxed 3, which can order one further, and its lowest is given. So they're small samples of a very fast quench, chosen against order, and neither the film's lowest form nor a deposited film.", "resistance": "Landauer transmission at zero bias between two semi-infinite perfect crystals, from plane-wave PAW DFT in our DFT code, in r²SCAN, PBEsol and LAK (the meta-GGA of Lebeda, Aschebrock and Kümmel), all on one structure. The junction's potential comes from a slab of 310 atoms, with about 15 Å or more of each crystal, k-points that span 38 Å or more, a Gaussian smearing of 0.1 eV and no search for lower electronic states. Each crystal's potential comes from a bulk run of its own. The plane waves fade out smoothly around 510 eV in r²SCAN, 480 eV in PBEsol and 570 eV in LAK. The conductance per area, G, is averaged over the electrons' energies at 300 K, with the atoms at rest, and is summed over 62 inequivalent k-points in r²SCAN, on a fixed mesh of 12×10. With G₁ and G₂ the perfect crystals' ballistic conductances, the specific resistance is 1/G − (1/G₁ + 1/G₂)/2, a formula that takes the arriving electrons' directions to be randomised. 1 fΩ m² is 10⁻¹⁵ Ω m².", "adhesion": "The stack is parted at the weakest rigid cut that was found, which may run through the film, along one of its faces or just inside a lead. The rigid work of separation leaves each half's atoms as they were. The potentials ranked 59 partings, and r²SCAN their best 2. The relaxed work is the same cut's, and is lowered by any energy that the quenched film frees by rearranging, so that cut or another may relax to much less. The whole film is also parted rigidly from each lead, which strips off any of its light atoms that have bonded to that lead, and can leave one with no neighbour. Each half keeps the stack's plane lattice, and for the relaxed work was shaken and relaxed by r²SCAN, with no search for reconstructions. The energies are single points with 22 k-points and 0.15 eV of smearing, extrapolated to none, each with a search for lower electronic states, which tries other magnetic orders in r²SCAN only. PBEsol and RPBE use r²SCAN's structures, scaled evenly to their own mean volume of the two leads."}, "checks_and_errors": {"resistance": "This method missed its lab check. On sharp joins of 27 pairs of elemental metals, the main method differed from the resistances measured in cold, mostly sputtered multilayers by a factor of 1.8 on average, with 16 too high, and several off by over threefold. A magnet counted by a quarter of the sum of its two spins' resistances. Without the 4 pairs that mix most in those samples the mean factor was 1.6. Where two pairs' measurements differ by over 75%, it ordered them rightly 83% of the time. Through a layer of h-BN it was many orders of magnitude under the one measurement, whose transferred sheet may not have been in clean contact. We found no usable measurement for a conducting liner, a residue or a compound's join. As a second code, SIESTA with TBtrans repeated 88 of our smaller junctions in PBEsol, on the same structures and by the same formula. Of those, 53 had a liner or residue, and 81 were drawn at random. It gave no result on 2 more. It hadn't finished 2 more. Our DFT code's whole resistance differed from SIESTA's by a median 1.9%, and by at most 17%.", "adhesion": "Works of adhesion missed our lab check, on 12 similar pairs, nearly all with Cu. Clean cells at 0 K differed from the measurements, most of which were made hot, by 99% of their size on average (10 too high).", "our_tests_of_these_stacks": "In 12 stacks without a quenched film, longer leads with refined k-points moved the resistance by under 4%, but by 9% through graphene, and in eight denser k-points moved the work by under 1%. The other samples show how much the arrangement matters. No wider repeat or slower quench was tried.", "limits": "Each sample is one small periodic patch, whose atoms are at rest. Semilocal functionals can make an oxide or a nitride conduct too well."}, "layers_in_r²SCAN": {"lower Mo": {"crystal": "bcc", "surface_cells": 12, "principal_strains_in_the_plane_percent": [0.0, 0.0], "strain_along_the_normal_percent": 0.0}, "TaN": {"atoms": {"Ta": 35, "N": 35}, "atoms_per_nm2": 83.1, "range_of_their_heights_A": 9.79}, "upper Mo": {"crystal": "bcc", "surface_cells": 12, "principal_strains_in_the_plane_percent": [0.0, 0.0], "strain_along_the_normal_percent": 0.0, "least_angle_between_its_closest_rows_and_those_of_the_crystal_below_deg": 0}}, "resistance": {"by_method": {"r²SCAN": {"specific_resistance_fOhm_m2": 4.32, "conductance_per_fOhm_m2": 0.1928, "perfect_crystal's_ballistic_conductance_per_fOhm_m2": 1.16, "percent_of_channels_reflected": 83.3, "change_in_the_resistance_on_every_other_k_point_percent": 0.4}, "PBEsol": {"specific_resistance_fOhm_m2": 3.91, "conductance_per_fOhm_m2": 0.2109, "perfect_crystal's_ballistic_conductance_per_fOhm_m2": 1.2, "percent_of_channels_reflected": 82.4, "change_in_the_resistance_on_every_other_k_point_percent": 0.0}, "LAK": {"specific_resistance_fOhm_m2": 4.69, "conductance_per_fOhm_m2": 0.1789, "perfect_crystal's_ballistic_conductance_per_fOhm_m2": 1.12, "percent_of_channels_reflected": 84.0, "change_in_the_resistance_on_every_other_k_point_percent": 0.6}}, "range_across_methods_as_percent_of_their_mean": 18.3, "what_it_adds_to_a_via_of_10_by_10_nm_in_r²SCAN_ohm": 43.2}, "adhesion": {"the weakest cut": {"rigid_work_of_separation_J_m2": {"r²SCAN": 4.64, "PBEsol": 4.86, "RPBE": 3.89}, "relaxed_work_of_separation_J_m2": {"r²SCAN": 3.48, "PBEsol": 3.88, "RPBE": 2.8}, "where": "The cut parts the whole film cleanly from the lower lead.", "work_functions_of_the_relaxed_faces_in_r²SCAN_eV": {"lower half": 4.54, "upper half": 3.89}}, "lower Mo | TaN": {"rigid_work_of_parting_the_whole_film_from_that_lead_J_m2": {"r²SCAN": 4.64, "PBEsol": 4.86, "RPBE": 3.89}}, "TaN | upper Mo": {"rigid_work_of_parting_the_whole_film_from_that_lead_J_m2": {"r²SCAN": 5.64, "PBEsol": 5.86, "RPBE": 4.77}}}, "other_samples": [{"r²SCAN_energy_over_the_given_form_J_m2": 0.086, "r²SCAN_specific_resistance_fOhm_m2": 3.4, "r²SCAN_rigid_work_of_separation_J_m2": 5.31, "r²SCAN_relaxed_work_of_separation_J_m2": 4.36, "notes": ["The film is partly ordered.", "The cut leaves 1 N of the film below it and 35 Ta + 34 N above.", "As the halves relaxed, 6 of the film's 70 atoms moved by over 0.5 Å, and the furthest went 1.0 Å."]}, {"r²SCAN_energy_over_the_given_form_J_m2": 0.107, "r²SCAN_specific_resistance_fOhm_m2": 3.42, "r²SCAN_rigid_work_of_separation_J_m2": 4.89, "r²SCAN_relaxed_work_of_separation_J_m2": 3.45, "notes": ["The film is disordered, apart from any layering.", "The cut leaves 35 Ta + 34 N of the film below it and 1 N above.", "As the halves relaxed, 4 of the film's 70 atoms moved by over 0.5 Å, and the furthest went 1.3 Å."]}], "with_copper_for_comparison": {"Cu(111) | about 10 Å of melt-quenched TaN | Cu(111)": {"specific_resistance_fOhm_m2": {"r²SCAN": 3.24, "PBEsol": 3.06, "LAK": 3.36}, "rigid_work_of_separation_J_m2": {"r²SCAN": 2.69, "PBEsol": 2.88, "RPBE": 2.06}, "notes": ["The cut parts the whole film cleanly from the upper lead."]}}, "bonds_and_charges_in_r²SCAN": {"TaN": {"its_atoms": {"N": {"atoms": 35, "mean_bader_charge_e": -1.67}, "Ta": {"atoms": 35, "mean_bader_charge_e": 1.57}}, "their_neighbours": {"N-N": {"shortest_A": 2.46}, "N-Mo": {"shortest_A": 2.07, "within_2.59_A": {"for_each_atom": 0.6, "mean_A": 2.16}}, "N-Ta": {"shortest_A": 1.99, "within_2.59_A": {"for_each_atom": 4.3, "mean_A": 2.18}}, "Ta-N": {"shortest_A": 1.99, "within_2.59_A": {"for_each_atom": 4.3, "mean_A": 2.18}}, "Ta-Mo": {"shortest_A": 2.67, "within_3.48_A": {"for_each_atom": 1.7, "mean_A": 3.03}}, "Ta-Ta": {"shortest_A": 2.74, "within_3.48_A": {"for_each_atom": 7.7, "mean_A": 3.11}}}, "the_leads'_atoms_that_it_touches_beyond_that_range": {"Mo": {"atoms": 24, "mean_bader_charge_e": 0.14}}}, "the leads' deeper relaxed planes": {"lower Mo": {"Mo": {"atoms": 24, "mean_bader_charge_e": 0.02}}, "upper Mo": {"Mo": {"atoms": 24, "mean_bader_charge_e": 0.02}}}, "net_bader_charge_e_per_nm2": {"lower Mo": 1.5, "TaN": -4.5, "upper Mo": 2.9}}, "notes": ["The film is disordered, apart from any layering: in its most ordered slice of 16 heavy atoms, the strongest Bragg peak off the normal has 0.73 of a lattice's amplitude, against 0.70 for random places.", "Of its 35 N atoms, the lower lead bonds to 4 and the upper to 5.", "As the halves relaxed, 5 of the film's 70 atoms moved by over 0.5 Å, and the furthest went 0.7 Å.", "r²SCAN found moments of up to 0.3 μB in the rigid upper half, counting the slab's far faces. The other methods' single points lost them, so those moments may be an artefact of r²SCAN."], "structure": {"about": "The relaxed slab. Its first 24 atoms and its next 24 are perfect crystal, which the lower and the upper lead continue.", "cell_A": [[8.9117, 0.0, 0.0], [-4.4559, 9.4523, 0.0], [0.0, 0.0, 44.0]], "atoms_A": [["Mo", 4.456, 3.151, 8.728], ["Mo", 6.684, 1.575, 8.728], ["Mo", 0.0, 0.0, 8.728], ["Mo", -2.228, 7.877, 8.728], ["Mo", 0.0, 6.302, 8.728], ["Mo", 2.228, 4.726, 8.728], ["Mo", 2.228, 1.575, 8.728], ["Mo", 4.456, 0.0, 8.728], ["Mo", 2.228, 7.877, 8.728], ["Mo", 4.456, 6.302, 8.728], ["Mo", -2.228, 4.726, 8.728], ["Mo", 0.0, 3.151, 8.728], ["Mo", 4.456, 1.575, 6.5], ["Mo", 6.684, 0.0, 6.5], ["Mo", 4.456, 7.877, 6.5], ["Mo", -2.228, 6.302, 6.5], ["Mo", 0.0, 4.726, 6.5], ["Mo", 2.228, 3.151, 6.5], ["Mo", 2.228, 0.0, 6.5], ["Mo", 0.0, 7.877, 6.5], ["Mo", 2.228, 6.302, 6.5], ["Mo", 4.456, 4.726, 6.5], ["Mo", 6.684, 3.151, 6.5], ["Mo", 0.0, 1.575, 6.5], ["Mo", 4.938, 2.011, 34.438], ["Mo", 7.166, 0.436, 34.438], ["Mo", 4.938, 8.313, 34.438], ["Mo", -1.746, 6.737, 34.438], ["Mo", 0.482, 5.162, 34.438], ["Mo", 2.71, 3.587, 34.438], ["Mo", 2.71, 0.436, 34.438], ["Mo", 0.482, 8.313, 34.438], ["Mo", 2.71, 6.737, 34.438], ["Mo", 4.938, 5.162, 34.438], ["Mo", 7.166, 3.587, 34.438], ["Mo", 0.482, 2.011, 34.438], ["Mo", 4.938, 3.587, 36.666], ["Mo", 7.166, 2.011, 36.666], ["Mo", 0.482, 0.436, 36.666], ["Mo", -1.746, 8.313, 36.666], ["Mo", 0.482, 6.737, 36.666], ["Mo", 2.71, 5.162, 36.666], ["Mo", 2.71, 2.011, 36.666], ["Mo", 4.938, 0.436, 36.666], ["Mo", 2.71, 8.313, 36.666], ["Mo", 4.938, 6.737, 36.666], ["Mo", -1.746, 5.162, 36.666], ["Mo", 0.482, 3.587, 36.666], ["Mo", 4.34, 7.829, 15.517], ["Mo", -2.159, 6.249, 15.473], ["Mo", -0.062, 4.746, 15.314], ["Mo", 2.317, 3.229, 15.42], ["Mo", 4.389, 1.535, 15.435], ["Mo", 2.185, 9.367, 15.436], ["Mo", 2.223, 6.27, 15.223], ["Mo", 4.588, 4.718, 15.388], ["Mo", 6.66, 3.009, 15.497], ["Mo", 0.015, 1.607, 15.403], ["Mo", -2.293, 9.386, 15.598], ["Mo", 0.055, 7.94, 15.258], ["Mo", 4.494, 6.292, 13.207], ["Mo", -2.214, 4.707, 13.159], ["Mo", -0.003, 3.134, 13.191], ["Mo", 2.21, 1.571, 13.213], ["Mo", 4.426, 0.02, 13.186], ["Mo", 2.249, 7.902, 13.121], ["Mo", 2.239, 4.732, 13.137], ["Mo", 4.485, 3.154, 13.216], ["Mo", 6.673, 1.557, 13.212], ["Mo", 4.456, 9.431, 13.225], ["Mo", -2.251, 7.881, 13.221], ["Mo", -0.007, 6.307, 13.16], ["Mo", 4.461, 4.727, 10.959], ["Mo", 6.684, 3.144, 10.962], ["Mo", -0.008, 1.566, 10.966], ["Mo", 2.216, -0.002, 10.973], ["Mo", -0.015, 7.886, 10.945], ["Mo", 2.234, 6.301, 10.948], ["Mo", 2.238, 3.138, 10.964], ["Mo", 4.454, 1.577, 10.958], ["Mo", 6.68, 0.001, 10.968], ["Mo", 4.468, 7.877, 10.955], ["Mo", -2.224, 6.302, 10.958], ["Mo", 0.007, 4.711, 10.944], ["Mo", 0.587, 6.81, 27.775], ["Mo", 2.694, 5.145, 27.698], ["Mo", 4.825, 3.535, 27.832], ["Mo", 7.044, 2.042, 27.751], ["Mo", 0.467, 0.574, 27.643], ["Mo", -1.88, 8.239, 27.754], ["Mo", -1.741, 5.131, 27.671], ["Mo", 0.502, 3.652, 27.741], ["Mo", 2.746, 1.932, 27.766], ["Mo", 4.942, 0.405, 27.743], ["Mo", 2.839, 8.377, 27.842], ["Mo", 4.889, 6.783, 27.624], ["Mo", 0.472, 8.329, 29.976], ["Mo", 2.736, 6.727, 29.977], ["Mo", 4.946, 5.159, 29.943], ["Mo", 7.168, 3.586, 30.006], ["Mo", 0.461, 2.011, 29.969], ["Mo", 2.685, 0.444, 29.971], ["Mo", -1.747, 6.736, 29.976], ["Mo", 0.474, 5.185, 29.993], ["Mo", 2.669, 3.585, 29.968], ["Mo", 4.937, 2.001, 29.998], ["Mo", 7.169, 0.428, 30.006], ["Mo", 4.953, 8.305, 29.99], ["Mo", 4.931, 0.436, 32.218], ["Mo", 2.709, 8.31, 32.203], ["Mo", 4.945, 6.738, 32.207], ["Mo", -1.755, 5.166, 32.208], ["Mo", 0.484, 3.586, 32.208], ["Mo", 2.705, 2.009, 32.202], ["Mo", -1.742, 8.313, 32.21], ["Mo", 0.486, 6.732, 32.208], ["Mo", 2.722, 5.162, 32.207], ["Mo", 4.93, 3.59, 32.201], ["Mo", 7.17, 2.016, 32.218], ["Mo", 0.483, 0.437, 32.214], ["N", 0.63, 1.545, 19.255], ["N", -3.432, 8.094, 22.553], ["Ta", 0.763, 7.51, 23.223], ["N", 0.646, 7.076, 19.792], ["N", 6.707, 1.505, 20.13], ["N", -1.587, 4.694, 24.192], ["Ta", 3.66, 7.111, 22.244], ["N", 3.279, 8.68, 21.008], ["Ta", -1.154, 6.16, 20.173], ["N", 0.686, 9.411, 22.224], ["Ta", 5.046, 5.166, 20.206], ["N", -0.98, 2.783, 22.231], ["Ta", -2.398, 6.647, 23.578], ["N", -1.047, 6.718, 26.489], ["Ta", -0.813, 2.752, 25.338], ["N", 1.798, 5.825, 22.203], ["N", 1.112, 2.188, 26.351], ["Ta", 4.822, 1.403, 20.794], ["N", -0.922, 6.793, 22.115], ["Ta", 5.142, 4.795, 25.424], ["N", -0.15, 4.649, 18.922], ["Ta", 1.065, 1.659, 23.012], ["Ta", 2.27, 2.311, 20.279], ["N", -0.999, 2.346, 17.301], ["N", 4.821, 5.454, 22.68], ["N", -2.985, 7.082, 20.077], ["Ta", -1.963, 4.355, 17.802], ["Ta", 6.761, 0.211, 25.239], ["N", 3.042, 1.933, 22.199], ["Ta", 0.204, 6.604, 17.702], ["N", 2.591, 3.845, 18.914], ["N", 5.042, 4.922, 18.202], ["Ta", 3.071, 4.142, 22.622], ["Ta", -3.547, 8.799, 25.216], ["N", 6.344, 1.889, 24.17], ["Ta", -0.7, 8.456, 25.336], ["Ta", 4.119, 2.924, 17.763], ["Ta", -2.98, 7.176, 17.979], ["Ta", -0.082, 4.754, 22.547], ["Ta", -3.585, 9.124, 20.499], ["N", 6.409, 3.551, 26.475], ["Ta", 2.414, 7.992, 19.272], ["Ta", 5.97, 3.551, 22.895], ["Ta", 7.246, 0.774, 22.337], ["N", 2.739, 8.093, 23.769], ["Ta", 1.573, 5.211, 20.162], ["Ta", 0.126, 5.494, 25.313], ["Ta", 3.544, 0.072, 18.221], ["N", 1.188, 3.631, 23.824], ["Ta", -0.698, 2.912, 20.243], ["N", 3.379, 6.278, 19.995], ["Ta", 2.759, 6.76, 25.47], ["Ta", 0.913, 3.213, 17.696], ["N", 1.303, 8.297, 26.442], ["N", 1.003, 8.761, 17.765], ["N", 2.471, 0.478, 24.271], ["Ta", 4.396, 1.341, 23.816], ["Ta", 0.016, 0.253, 17.735], ["N", 4.804, 3.438, 21.165], ["N", 4.217, 3.37, 24.232], ["Ta", 3.174, 5.67, 17.738], ["N", 4.97, 6.815, 25.346], ["N", 3.019, 0.204, 20.195], ["Ta", -1.49, 9.026, 22.292], ["Ta", 6.297, 1.248, 18.051], ["N", -0.338, 0.861, 24.234], ["N", -1.376, 7.856, 16.81], ["Ta", 2.486, 3.555, 25.478], ["N", 1.448, 5.038, 16.697], ["N", 3.876, 7.676, 17.673]]}, "run_times": ["r²SCAN relaxation of a bulk crystal, in our DFT code (1 atoms): 5 s on 8 vCPUs (AMD EPYC).", "r²SCAN relaxation of the bulk crystals on their common plane lattice, in our DFT code (1 atoms): 9 s on 8 vCPUs (AMD EPYC).", "melting and quenching of the film with the learned potentials PET-MAD-XS and PET-MAD (190 atoms): 1,263 s on 16 vCPUs (AMD EPYC).", "r²SCAN relaxation of the stack, in our DFT code, 3 runs (190 atoms): 85 to 170 s each on one H200.", "r²SCAN single point, in our DFT code, 23 runs (60 to 190 atoms): 39 to 363 s each on one H200.", "search for the weakest rigid cut with the learned potentials PET-MAD-XS and PET-MAD, 3 runs (190 atoms): 129 to 242 s each on 16 vCPUs (AMD EPYC, Intel Xeon).", "r²SCAN relaxation of one of the parted halves, in our DFT code, 6 runs (60 to 130 atoms): 13 to 64 s each on one H200.", "PBEsol relaxation of a bulk crystal, in our DFT code (1 atoms): 5 s on 8 vCPUs (AMD EPYC).", "PBEsol single point, in our DFT code, 7 runs (60 to 190 atoms): 21 to 86 s each on one H200.", "RPBE relaxation of a bulk crystal, in our DFT code (1 atoms): 5 s on 8 vCPUs (AMD EPYC).", "RPBE single point, in our DFT code, 7 runs (60 to 190 atoms): 26 to 91 s each on one H200.", "r²SCAN transmission in our DFT code, 2 runs (310 atoms): 188 to 201 s each on one H200.", "PBEsol transmission in our DFT code (310 atoms): 170 s on one H200.", "LAK transmission in our DFT code (310 atoms): 227 s on one H200.", "r²SCAN transmission in our DFT code (310 atoms): 207 s on one H100.", "r²SCAN single point, in our DFT code, in which at least one calculation stopped for want of memory: 413 s on 16 vCPUs (AMD EPYC)."]}